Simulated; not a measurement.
{"material": "amorphous SiO₂/largely crystalline HfO₂ with an oxide layer of 75% Zr and 25% Pr", "family": "dipole layers between amorphous silica and largely crystalline hafnia", "design": {"dopant": "Pr", "codopant": "Zr", "share": 75}, "added_cations_1e14_per_cm2": {"Pr": 1.81, "Zr": 5.44}, "method": "Learned potentials made this structure. NEP89 quenched the two films, and PET-MAD relaxed them, and then, with every mass set to 25 u, melted the middle of the stack at 5000 K, held it at 3200 K for 4.5 ps, cooled it to 1400 K in 9 ps and then to 100 K, and relaxed it. r²SCAN in our DFT code at 500 eV (PAW, Γ point, dipole correction) then relaxed it for up to 12 steps, towards 0.12 eV/Å. Atoms tagged 0 stayed where the potentials put them, and those tagged 2 moved as one body. The undoped stacks' and crystalline oxides' values were calculated beforehand in our DFT code, with the same PAW files. A threshold shift is the vacuum step of a blank, which is the same stack with a layer of HfO₂, less this stack's. The learned potential is poor for open 4f shells, so it melted La in place of Pr, and only the DFT relaxation tells the two apart. There Pr is trivalent, with its 4f electrons held in the core, so their levels are left out of the gap.", "check_against_measurements": "This method missed its check: for six elements, differences between mean shifts were 0.32 V off, where 0.25 was allowed and predicting no change gives 0.44. That supports a large change's direction, and not its size. The other quantities are unchecked. No measured shift was compared for Pr. No measured shift was compared for Zr.", "limits": "There is no silicon channel, gate metal or fixed charge, and the layer was put at the interface by hand. The potentials have no explicit long-range electrostatics. PET-MAD's energies favour large dipoles more than r²SCAN's do, so it probably exaggerates differences between layers. The slab's free faces can set its gap. The melt's height is fixed by an assumed volume for each oxide, which the added thickness mostly repeats.", "note": "This is one small glass. Its step scatters from glass to glass by 0.6 to 1.2 V, depending on the layer, so only the mean of many is a prediction. A state's shares are as our DFT code divides it among the atoms, and another division would give other shares.", "caution": "Some of these results are doubtful; see the notes after them.", "zero_of_the_shifts": "The blank only adds HfO₂ to HfO₂, which should shift nothing, yet its vacuum step lies 0.26 ± 0.05 V from that of the stack with no layer, for an unknown cause. So the zero of these shifts is unsure by about that much, and those from the blank were mostly more negative than the measured ones.", "threshold_shift_of_all_cells_V": {"mean": -0.261, "standard_error": 0.068, "cells": 128, "mean_from_the_stack_with_no_layer": 0.004}, "r2SCAN": {"vacuum_step_hafnia_less_silica_eV": -0.361, "slab_gap_eV": 4.155, "highest_filled_state_shares": {"O": 0.94, "Si": 0.0, "Hf": 0.06, "Pr": 0.01, "Zr": 0.0}, "lowest_empty_state_shares": {"O": 0.39, "Si": 0.0, "Hf": 0.55, "Pr": 0.01, "Zr": 0.04}, "threshold_shift_V": -0.093, "largest_force_left_eV_per_angstrom": 0.106, "dopants": {"Pr": {"effective_coordination_number": 5.89, "oxygen_bond_angstrom": 2.474, "share_of_its_oxygens_on_Si": 0.36, "share_of_its_oxygens_on_Hf": 0.55}, "Zr": {"effective_coordination_number": 5.12, "oxygen_bond_angstrom": 2.067, "share_of_its_oxygens_on_Si": 0.58, "share_of_its_oxygens_on_Hf": 0.42}}, "Si_O_Si_bridges": 37, "oxygens_on_one_Si": 23, "O_O_bonds": 0}, "structure_from_the_learned_potentials": {"cell_angstrom": [10.5, 10.5, 30.0], "elements": "O O Si Si Si O O O Si O O Si O O Si O Si O Si Si O O O O O Si O Si O O O O Si O Si Si O O Si O O O O Si O O O O O O Si O O Si O O O O O O Si O Si O Si Si O O O Si Si O O O O O O O Hf O O Hf O Hf O Hf Hf O Hf O Hf Hf O O Hf O O O Hf O O O O O O Hf O O Hf O O Hf O O Hf O Hf O Hf O Hf Hf Hf O Hf O Hf O O O Hf O O O O O O O O O Hf O O Hf O Pr O Zr Zr Zr Zr O O O O O O O O Pr O Zr O Zr O O O", "tags": "11100011100110011011101000011110000000100010011110101111001111101011100022111121112122111221121122212221122111211111211112212211121212112211111211111111111111111111111", "positions_angstrom": [[6.943, 0.154, 13.383], [9.416, 0.676, 12.806], [8.953, 8.531, 10.089], [5.177, 0.056, 7.207], [10.236, 8.836, 7.593], [8.065, 0.122, 8.906], [1.916, 4.726, 11.994], [0.685, 0.73, 10.688], [6.583, 1.265, 16.442], [1.141, 4.42, 7.987], [4.697, 5.555, 6.027], [1.581, 6.218, 11.543], [5.455, 0.641, 15.398], [2.021, 5.082, 5.622], [1.091, 3.98, 6.42], [5.983, 2.314, 13.122], [1.973, 8.848, 15.285], [6.965, 6.523, 7.17], [6.721, 10.493, 9.788], [4.865, 4.791, 9.875], [1.213, 6.245, 9.926], [5.476, 10.496, 8.77], [8.366, 7.097, 9.529], [4.266, 1.364, 6.808], [8.49, 2.088, 7.178], [3.159, 6.142, 6.152], [2.283, 10.496, 5.837], [6.388, 2.594, 11.532], [9.418, 8.611, 11.621], [5.355, 3.513, 10.746], [3.283, 4.719, 9.603], [9.384, 10.019, 6.797], [2.674, 8.983, 6.35], [4.204, 9.258, 6.928], [2.622, 1.268, 6.82], [8.585, 3.684, 6.834], [8.774, 4.814, 8.014], [2.877, 6.382, 7.74], [2.212, 0.877, 10.036], [6.706, 0.15, 6.601], [2.934, 7.616, 5.469], [1.292, 8.655, 7.182], [2.993, 10.026, 10.518], [8.154, 0.487, 7.328], [1.854, 2.555, 6.242], [7.355, 9.174, 10.561], [2.87, 2.144, 10.786], [5.633, 1.753, 17.678], [7.228, 6.752, 12.558], [9.471, 7.399, 7.4], [5.604, 6.707, 12.302], [7.084, 4.106, 6.243], [9.165, 8.286, 13.935], [0.431, 0.513, 12.284], [6.408, 1.141, 10.826], [4.906, 6.237, 13.683], [10.009, 3.853, 5.988], [5.543, 4.683, 8.39], [4.18, 0.392, 13.034], [1.031, 9.473, 12.702], [5.5, 0.84, 13.783], [6.39, 6.076, 16.286], [10.493, 3.675, 15.382], [2.164, 1.002, 8.38], [0.076, 8.136, 13.12], [2.068, 5.464, 8.803], [0.277, 6.696, 12.39], [7.877, 3.092, 11.834], [0.956, 7.78, 14.578], [8.352, 6.4, 8.033], [6.032, 5.204, 6.917], [10.206, 9.215, 9.174], [9.329, 3.278, 22.887], [1.823, 10.138, 22.268], [9.78, 1.669, 20.891], [0.034, 2.382, 16.387], [10.28, 6.337, 18.836], [3.9, 3.3, 14.035], [3.265, 8.538, 22.716], [10.038, 3.351, 18.998], [7.674, 4.367, 20.926], [1.269, 0.942, 17.066], [9.907, 8.622, 24.531], [5.834, 3.678, 21.597], [1.853, 1.543, 24.193], [3.034, 1.502, 22.53], [8.227, 2.113, 13.575], [4.982, 5.687, 21.675], [6.154, 5.07, 17.985], [4.082, 3.32, 22.683], [8.64, 1.359, 22.682], [0.498, 0.058, 20.653], [2.011, 8.306, 16.82], [6.764, 4.694, 23.427], [6.05, 10.425, 21.405], [4.825, 6.402, 18.987], [9.72, 6.972, 22.646], [7.166, 7.685, 24.458], [5.891, 6.558, 23.506], [2.728, 0.061, 18.506], [9.834, 10.113, 22.392], [1.458, 3.494, 22.393], [1.934, 8.59, 24.347], [6.742, 2.003, 22.218], [3.392, 8.69, 14.498], [0.58, 6.864, 24.106], [1.677, 6.754, 22.408], [4.99, 3.789, 19.643], [6.008, 7.341, 20.524], [2.306, 5.094, 20.602], [1.846, 4.969, 24.416], [3.144, 3.689, 15.764], [9.37, 3.605, 14.212], [2.211, 5.23, 16.89], [8.592, 1.767, 18.803], [10.111, 5.1, 16.122], [8.673, 5.182, 22.648], [7.509, 8.836, 20.775], [0.985, 3.371, 20.404], [7.441, 0.812, 20.01], [1.027, 6.959, 20.463], [2.977, 5.115, 22.707], [0.465, 3.326, 24.087], [7.66, 3.728, 18.252], [8.336, 8.481, 23.053], [9.849, 1.361, 24.375], [3.501, 8.66, 18.64], [10.199, 5.098, 21.02], [1.444, 3.795, 14.674], [7.333, 10.275, 23.051], [3.232, 5.124, 18.716], [9.87, 5.152, 24.428], [6.743, 8.301, 14.713], [5.35, 8.33, 22.269], [7.381, 6.774, 22.054], [2.794, 8.23, 20.744], [3.895, 6.705, 23.768], [4.261, 10.462, 22.954], [7.418, 6.471, 19.067], [0.032, 8.681, 20.065], [8.887, 4.971, 19.42], [2.394, 3.226, 18.906], [10.295, 0.479, 18.59], [0.641, 10.211, 23.981], [2.178, 6.936, 18.758], [8.32, 6.309, 14.957], [5.176, 9.107, 19.766], [0.681, 6.69, 17.034], [7.55, 8.814, 12.791], [5.1, 7.576, 15.329], [3.404, 9.141, 12.233], [1.319, 1.562, 13.099], [5.321, 8.363, 12.188], [4.596, 1.304, 20.691], [4.498, 4.301, 17.187], [7.41, 2.245, 15.454], [1.356, 10.333, 15.478], [2.73, 7.31, 11.823], [4.685, 8.378, 17.094], [8.498, 8.804, 18.526], [1.915, 1.57, 20.762], [4.062, 1.922, 18.86], [5.258, 6.038, 10.845], [2.565, 2.992, 12.602], [2.918, 1.985, 16.703], [7.8, 0.497, 17.288], [9.392, 7.645, 16.737]]}, "structure_after_r2SCAN": {"cell_angstrom": [10.5, 10.5, 30.0], "elements": "O O Si Si Si O O O Si O O Si O O Si O Si O Si Si O O O O O Si O Si O O O O Si O Si Si O O Si O O O O Si O O O O O O Si O O Si O O O O O O Si O Si O Si Si O O O Si Si O O O O O O O Hf O O Hf O Hf O Hf Hf O Hf O Hf Hf O O Hf O O O Hf O O O O O O Hf O O Hf O O Hf O O Hf O Hf O Hf O Hf Hf Hf O Hf O Hf O O O Hf O O O O O O O O O Hf O O Hf O Pr O Zr Zr Zr Zr O O O O O O O O Pr O Zr O Zr O O O", "tags": "11100011100110011011101000011110000000100010011110101111001111101011100022111121112122111221121122212221122111211111211112212211121212112211111211111111111111111111111", "positions_angstrom": [[6.899, 0.089, 13.326], [9.382, 0.613, 12.759], [8.946, 8.528, 10.076], [5.177, 0.056, 7.207], [10.236, 8.836, 7.593], [8.065, 0.122, 8.906], [1.818, 4.671, 11.904], [0.661, 0.707, 10.664], [6.535, 1.122, 16.377], [1.141, 4.42, 7.987], [4.697, 5.555, 6.027], [1.52, 6.18, 11.508], [5.398, 0.518, 15.336], [2.021, 5.082, 5.622], [1.091, 3.98, 6.42], [5.951, 2.255, 13.106], [1.94, 8.805, 15.201], [6.965, 6.523, 7.17], [6.718, 10.484, 9.786], [4.847, 4.768, 9.858], [1.188, 6.261, 9.888], [5.476, 10.496, 8.77], [8.358, 7.094, 9.522], [4.266, 1.364, 6.808], [8.49, 2.088, 7.178], [3.159, 6.142, 6.152], [2.283, 10.496, 5.837], [6.347, 2.576, 11.523], [9.404, 8.577, 11.605], [5.317, 3.498, 10.745], [3.266, 4.697, 9.594], [9.384, 10.019, 6.797], [2.674, 8.983, 6.35], [4.204, 9.258, 6.928], [2.622, 1.268, 6.82], [8.585, 3.684, 6.834], [8.774, 4.814, 8.014], [2.877, 6.382, 7.74], [2.192, 0.836, 10.024], [6.706, 0.15, 6.601], [2.934, 7.616, 5.469], [1.292, 8.655, 7.182], [2.942, 9.96, 10.472], [8.154, 0.487, 7.328], [1.854, 2.555, 6.242], [7.352, 9.163, 10.545], [2.87, 2.089, 10.77], [5.608, 1.642, 17.608], [7.207, 6.702, 12.516], [9.471, 7.399, 7.4], [5.585, 6.672, 12.245], [7.084, 4.106, 6.243], [9.137, 8.239, 13.907], [0.405, 0.462, 12.256], [6.381, 1.128, 10.813], [4.861, 6.174, 13.594], [10.009, 3.853, 5.988], [5.543, 4.683, 8.39], [4.152, 0.327, 12.961], [1.004, 9.421, 12.657], [5.457, 0.769, 13.73], [6.35, 5.946, 16.157], [10.446, 3.617, 15.293], [2.164, 1.002, 8.38], [0.036, 8.09, 13.074], [2.068, 5.464, 8.803], [0.217, 6.645, 12.354], [7.84, 3.06, 11.812], [0.925, 7.714, 14.525], [8.352, 6.4, 8.033], [6.032, 5.204, 6.917], [10.206, 9.215, 9.174], [9.272, 3.178, 22.74], [1.766, 10.038, 22.121], [9.75, 1.586, 20.745], [-0.005, 2.311, 16.272], [10.265, 6.21, 18.705], [3.862, 3.256, 13.944], [3.209, 8.439, 22.57], [9.977, 3.254, 18.865], [7.62, 4.264, 20.772], [1.228, 0.86, 16.955], [9.851, 8.522, 24.384], [5.787, 3.578, 21.471], [1.797, 1.443, 24.046], [2.978, 1.402, 22.383], [8.186, 2.042, 13.53], [4.924, 5.592, 21.533], [6.103, 4.962, 17.871], [4.026, 3.22, 22.536], [8.584, 1.259, 22.535], [0.456, -0.031, 20.509], [1.956, 8.3, 16.746], [6.708, 4.594, 23.28], [5.989, 10.324, 21.271], [4.775, 6.297, 18.863], [9.663, 6.872, 22.499], [7.11, 7.585, 24.311], [5.834, 6.458, 23.359], [2.66, -0.008, 18.403], [9.777, 10.013, 22.245], [1.402, 3.394, 22.246], [1.878, 8.49, 24.2], [6.688, 1.909, 22.088], [3.358, 8.625, 14.426], [0.523, 6.765, 23.96], [1.62, 6.654, 22.261], [4.937, 3.696, 19.514], [5.953, 7.24, 20.382], [2.24, 5.011, 20.454], [1.79, 4.869, 24.269], [3.086, 3.61, 15.671], [9.288, 3.564, 14.153], [2.191, 5.2, 16.74], [8.544, 1.686, 18.694], [10.074, 5.035, 16.036], [8.617, 5.082, 22.501], [7.451, 8.727, 20.645], [0.926, 3.279, 20.263], [7.432, 0.699, 19.915], [0.963, 6.863, 20.326], [2.92, 5.015, 22.56], [0.409, 3.227, 23.94], [7.609, 3.629, 18.112], [8.28, 8.381, 22.906], [9.793, 1.262, 24.228], [3.43, 8.593, 18.531], [10.134, 5.005, 20.883], [1.388, 3.738, 14.567], [7.276, 10.175, 22.904], [3.172, 5.055, 18.584], [9.813, 5.052, 24.281], [6.71, 8.241, 14.675], [5.294, 8.23, 22.122], [7.323, 6.671, 21.909], [2.728, 8.147, 20.602], [3.839, 6.605, 23.621], [4.205, 10.362, 22.808], [7.374, 6.381, 18.918], [-0.034, 8.591, 19.918], [8.839, 4.883, 19.273], [2.326, 3.154, 18.753], [10.23, 0.376, 18.453], [0.585, 10.112, 23.834], [2.128, 6.863, 18.623], [8.299, 6.244, 14.895], [5.122, 9.012, 19.634], [0.648, 6.642, 16.914], [7.528, 8.76, 12.77], [5.074, 7.469, 15.254], [3.37, 9.076, 12.186], [1.288, 1.5, 13.08], [5.304, 8.323, 12.137], [4.544, 1.22, 20.562], [4.444, 4.194, 17.075], [7.376, 2.104, 15.404], [1.302, 10.283, 15.348], [2.693, 7.239, 11.809], [4.619, 8.254, 16.997], [8.472, 8.776, 18.445], [1.872, 1.482, 20.608], [4.0, 1.853, 18.743], [5.253, 6.034, 10.78], [2.491, 2.964, 12.555], [2.878, 1.892, 16.588], [7.735, 0.323, 17.206], [9.337, 7.545, 16.648]]}, "notes_on_the_results": {"known_limit": "Where our DFT code holds a lanthanide's 4f shell in the core, it uses pslibrary's PAW files with an added f projector. That projector was set by agreement with VASP, so a repeat in VASP isn't wholly independent. "}, "run_times": ["melt and quench of 2 cells with the learned potential PET-MAD, 64 runs (167 atoms): 2,138 to 7,939 s each on 4 vCPUs (AMD EPYC, Intel Xeon).", "r²SCAN relaxation in our DFT code, 128 runs (167 atoms): 136 to 1,283 s each on 16 vCPUs (AMD EPYC, Intel Xeon).", "HSE06 single point in our DFT code, 4 runs (167 atoms): 531 to 1,352 s each on 16 vCPUs (AMD EPYC, Intel Xeon)."]}